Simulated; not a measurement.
{"film": "amorphous MgAl₂O₄", "guest": "Zn", "charge": "+2", "method": "Plane-wave PAW DFT in our DFT code, at Γ, in fixed periodic cells with one added atom of the guest. Many starts were proposed by a learned potential, and r²SCAN found every structure here, with a cutoff of 330 eV, coarse grids and a held total spin. Energies are single points at those structures, with a free spin and the program's search for lower electronic states, in r²SCAN, r²SCAN+rVV10 and PBEsol at 570 eV, and in HSE06 and DD-PBE0 at 510 eV. (The cutoffs are smooth, and the program's warnings quote their upper ends, 10% higher.) Another method may prefer another site, spin or path than r²SCAN's. DD-PBE0 is PBE0 with 1/ε∞ of exact exchange, here 0.36. A full shell with a wide gap was tested for a magnetic state only in r²SCAN. There is no spin–orbit coupling, and no thermal or zero-point term. A cell's highest filled and lowest empty Kohn–Sham levels are given where they lie at the guest, shifted for its images, which can put them outside the gap.", "cells": "The film is modelled by 6 periodic cells, with no surface, which were chosen from 8 for a low energy and a wide gap. First the learned potential PET-MAD-S 1.6 quenched them from the melt at a median rate of about 60 K/ps, with springs to keep hot anions from pairing. r²SCAN, in an earlier build of our DFT code, then aged each by keeping whichever of over 100 local disturbances lowered it, and r²SCAN+rVV10 relaxed it to zero stress. This record uses 2 of them.", "check_against_measurements": "This film and charge haven't been checked. In the method's main check, which it missed, singly charged ions' barriers in SiO₂ and As₂Se₃ were about a quarter too low. Six looser comparisons were from 56% too low to 31% too high, and four disputed or doubtful measurements were missed by factors of 2 to 9.", "known_errors": "Cells' barriers scatter by a median 21% of their mean. A missed chain leaves a barrier too high, and a missed site too low. Searched twice as hard from another seed, 11 barriers under 2.8 eV moved by a mean of 7% (37% at worst). Higher ones are usually too high: 11 moved by a mean of 12% (39% at worst), mostly downwards. The RPA, at r²SCAN's structures, differed from 113 full shells' barriers by a mean of 4%, and VASP's r²SCAN from 14 barriers by 1%. In cells four times as large, 9 barriers at charge +1 moved by a mean of 1.4%, and 3 other saddles weren't found again. Real films have rarer and deeper traps, and other defects, than a few small cells do.", "film_alone": {"atoms_in_a_cell": {"Al": 30, "Mg": 15, "O": 60}, "density_g_per_cm3": 3.11, "r²SCAN_permittivity_at_Γ_as_a_median_of_three_cells": {"static": 8.49, "optical": 2.79}, "gap_at_Γ_eV": {"r²SCAN": 4.29, "r²SCAN+rVV10": 4.22, "PBEsol": 3.54, "HSE06": 5.33, "DD-PBE0": 7.17}}, "definitions": "A cell's barrier is the highest top on the lowest chain of hops found that takes the guest from its lowest site to a site at least 10 Å away, and counts from the lowest site. The search, in r²SCAN, pulled the guest from the low sites in many directions, ran elastic bands between some of them, converged the saddles that mattered, and relaxed to both sides of each. The other methods were run only at the first site and r²SCAN's one or two highest tops, so they can miss their own highest. It's that atom's own barrier, with no field and no other defect. The charge is the whole cell's, and the barrier has no correction for its images. The film's strain energy is that of its atoms as they stand, with the guest taken away, over the untouched film. Its lasting change compares the last site with the first, each emptied and relaxed. Two of the film's atoms count as bonded up to 0.33 Å over their covalent radii's sum, unless both are Si, Ge, B or P and they share two or more N, O or C neighbours. A bond is listed as broken or made only if their distance also changes by over 0.5 Å, and a metal's contacts with metals, Si or Ge aren't listed.", "this_charge's_mean_energy_over_the_stablest_at_mid-gap_eV": {"r²SCAN": 0.0, "HSE06": 0.0}, "mean_barrier_eV": {"r²SCAN": 1.98, "r²SCAN+rVV10": 2.01, "PBEsol": 2.01, "HSE06": 1.93, "DD-PBE0": 1.88}, "methods_spread_percent_of_r²SCAN's": 7, "methods_agree_on_the_cells'_order": false, "rates": {"about": "log₁₀ of the rate a second of such a move, from each method's mean barrier, with an assumed prefactor of 10¹³ a second, no field, and the film and the charge unchanged. An error of 0.2 eV is 1.5 powers of ten at 400 °C.", "100 °C": {"r²SCAN": -13.7, "r²SCAN+rVV10": -14.1, "PBEsol": -14.1, "HSE06": -13.1, "DD-PBE0": -12.4, "r²SCAN's_slowest_and_fastest_cells": [-15.1, -12.5]}, "400 °C": {"r²SCAN": -1.8, "r²SCAN+rVV10": -2.0, "PBEsol": -2.0, "HSE06": -1.4, "DD-PBE0": -1.1, "r²SCAN's_slowest_and_fastest_cells": [-2.6, -1.1]}}, "by_cell": {"cell 1": {"search": "220 pulls and 12 bands met 62 sites and 10 converged saddles, in 5,476 force calls, of which the last 3,633 gained little or nothing.", "barrier_eV": {"r²SCAN": 2.08, "r²SCAN+rVV10": 2.12, "PBEsol": 2.17, "HSE06": 1.97, "DD-PBE0": 1.86}, "r²SCAN": {"lowest_site": {"film's_bonds_changed": {"broken": {"Mg–O": 1}}, "neighbours_Å": "O 1.97, O 2.02, O 2.03, O 2.06", "guest's_Bader_charge_e": 1.29, "cell's_moment_μB": 0, "film's_strain_energy_eV": 2.42, "atoms_within_3.6_Å_of_the_guest_xyz": "O -0.77 -0.89 1.57; O 0.47 1.97 0.12; O -1.70 -0.69 -0.88; O 1.11 -0.60 -1.62; O 2.15 -0.54 1.40; Al 2.49 -0.76 -0.35; Al -0.88 2.45 -1.03; Al -2.06 -1.92 0.74; O -1.45 1.35 -2.29; Al -1.31 -0.41 -2.71; Al -2.98 0.47 -0.44; O -2.33 2.02 0.09; Mg 0.94 -1.78 2.41; O 1.81 -2.57 -0.41; O 2.95 0.95 -0.85; Al -1.13 0.11 3.04; Al 2.26 2.36 -0.11; Al 0.88 -2.49 -2.10; Mg 2.02 1.13 -2.62; Mg -0.02 3.03 1.79"}, "highest_top": {"distance_from_the_lowest_site_Å": 6.2, "film's_bonds_changed_since_then": {"broken": {"Mg–O": 5}, "made": {"Mg–O": 5}}, "neighbours_Å": "O 1.87, O 1.98, O 1.99", "guest's_Bader_charge_e": 1.29, "cell's_moment_μB": 0, "film's_strain_energy_eV": 4.1, "atoms_within_3.6_Å_of_the_guest_xyz": "O -0.55 0.90 -1.55; O 0.72 0.57 1.75; O -0.82 -1.62 0.81; Mg 0.51 2.38 -1.01; O 2.38 -0.05 -1.26; Mg 0.51 -1.29 2.35; O -0.78 2.59 0.58; O -2.71 0.84 0.08; Al -0.42 1.88 2.14; Al 1.83 -1.60 -1.81; O 0.19 -1.62 -2.58; Al -0.57 -0.06 -3.04; Al -0.37 -3.08 -0.15; O 1.28 -2.78 -0.53; Al -2.07 2.40 -0.75; Al -2.53 -1.90 1.45; O 1.93 2.97 0.04"}, "hops": [{"top_eV": 1.9, "neighbours_at_the_top_Å": "O 1.80, O 1.87, O 1.95, O 2.44", "next_site_eV": 0.27, "neighbours_there_Å": "O 1.94, O 1.94, O 1.99, O 2.00", "guest_moves_Å": 4.5, "film's_largest_move_Å": 0.7, "lesser_sites_passed": 2}, {"top_eV": 2.08, "neighbours_at_the_top_Å": "O 1.87, O 1.98, O 1.99", "next_site_eV": 1.01, "neighbours_there_Å": "O 1.87, O 1.93, O 1.99, O 2.04", "guest_moves_Å": 4.0, "film's_largest_move_Å": 1.3, "lesser_sites_passed": 1}, {"top_eV": 1.77, "neighbours_at_the_top_Å": "O 1.91, O 1.98, O 2.05, O 2.11", "next_site_eV": 0.0, "neighbours_there_Å": "O 1.97, O 2.02, O 2.03, O 2.06", "guest_moves_Å": 4.1, "film's_largest_move_Å": 1.4, "lesser_sites_passed": 1}], "film's_bonds_changed_at_the_end": "none", "lasting_change_in_the_film_eV": 0.0}}, "cell 2": {"search": "7 paths that a learned potential proposed, 214 pulls and 10 bands met 97 sites and 30 converged saddles, in 7,581 force calls, of which the last 3,666 gained little or nothing.", "barrier_eV": {"r²SCAN": 1.89, "r²SCAN+rVV10": 1.89, "PBEsol": 1.85, "HSE06": 1.88, "DD-PBE0": 1.91}, "r²SCAN": {"lowest_site": {"film's_bonds_changed": {"broken": {"Al–O": 2, "Mg–O": 11}, "made": {"Al–O": 3, "Mg–O": 9}}, "neighbours_Å": "O 2.00, O 2.02, O 2.06, O 2.08", "guest's_Bader_charge_e": 1.3, "cell's_moment_μB": 0, "film's_strain_energy_eV": 3.41, "atoms_within_3.6_Å_of_the_guest_xyz": "O 1.65 -1.12 -0.16; O 1.38 0.98 1.09; O -0.68 0.37 -1.90; O -1.86 -0.52 0.78; O -1.04 1.85 1.82; Al -1.19 2.10 -1.69; Al -2.51 1.25 0.98; Mg -0.91 -1.74 2.27; Al 2.96 0.23 0.67; Al 1.81 -1.69 -1.80; O 0.16 2.94 -0.88; O 0.12 -2.91 0.99; Mg 0.55 2.81 1.13; Al 1.79 -2.15 1.35; O 0.20 -2.45 -1.93; Mg 0.92 0.50 3.00; Mg -1.51 -1.53 -2.56; O 1.05 -1.59 2.85; O -2.51 2.30 -0.51; O 1.85 -0.39 -2.91; Al 0.34 0.24 -3.49"}, "highest_top": {"distance_from_the_lowest_site_Å": 5.0, "film's_bonds_changed_since_then": {"broken": {"Al–O": 5, "Mg–O": 10}, "made": {"Al–O": 2, "Mg–O": 12}}, "neighbours_Å": "O 1.91, O 1.92, O 2.07, O 2.16", "guest's_Bader_charge_e": 1.33, "cell's_moment_μB": 0, "film's_strain_energy_eV": 4.99, "atoms_within_3.6_Å_of_the_guest_xyz": "O 0.92 1.33 -1.01; O -1.36 -1.16 -0.71; O 1.58 -1.09 0.75; O -1.25 0.50 1.69; Al 0.67 2.84 -0.14; Al -1.55 -2.48 0.42; O -1.16 2.91 -0.04; Mg -0.14 -0.52 3.13; O 1.42 2.48 1.37; Al -1.69 2.22 1.52; Al 2.55 0.01 1.96; Mg 2.50 -1.81 -0.92; Al -2.64 -0.62 -1.79; O 1.32 -1.71 -2.45; Al 1.33 1.31 -2.72; Al 1.21 -2.76 1.50; O -1.82 -1.98 2.10; O -0.13 -3.42 0.58; Al -2.86 -0.51 1.98; O 1.38 0.68 3.17; O -2.72 1.08 -2.08"}, "hops": [{"top_eV": 1.81, "neighbours_at_the_top_Å": "O 2.04, O 2.08, O 2.16, O 2.17, O 2.19, O 2.37", "next_site_eV": 1.14, "neighbours_there_Å": "O 1.99, O 2.02, O 2.08, O 2.15, O 2.24", "guest_moves_Å": 2.3, "film's_largest_move_Å": 3.2, "lesser_sites_passed": 2}, {"top_eV": 1.82, "neighbours_at_the_top_Å": "O 1.94, O 1.96, O 2.01, O 2.34, O 2.45, Mg 2.66", "next_site_eV": 0.48, "neighbours_there_Å": "O 1.90, O 1.95, O 2.03, O 2.06", "guest_moves_Å": 2.2, "film's_largest_move_Å": 1.5}, {"top_eV": 1.89, "neighbours_at_the_top_Å": "O 1.91, O 1.92, O 2.07, O 2.16", "next_site_eV": 0.92, "neighbours_there_Å": "O 1.90, O 1.90, O 2.05, O 2.10", "guest_moves_Å": 2.8, "film's_largest_move_Å": 2.3, "lesser_sites_passed": 5}, {"top_eV": 1.7, "neighbours_at_the_top_Å": "O 1.88, O 1.89, O 2.03, O 2.18, Mg 3.10", "next_site_eV": 0.76, "neighbours_there_Å": "O 1.97, O 2.00, O 2.02, O 2.07, Mg 2.55", "guest_moves_Å": 3.1, "film's_largest_move_Å": 2.5, "lesser_sites_passed": 3}, {"top_eV": 1.4, "neighbours_at_the_top_Å": "O 2.04, O 2.05, O 2.13", "next_site_eV": 0.36, "neighbours_there_Å": "O 2.02, O 2.02, O 2.07, O 2.19", "guest_moves_Å": 5.1, "film's_largest_move_Å": 0.6, "lesser_sites_passed": 2}, {"top_eV": 1.25, "neighbours_at_the_top_Å": "O 1.80, O 1.84, O 1.98, Mg 2.58", "next_site_eV": 1.02, "neighbours_there_Å": "O 1.81, O 1.87, O 1.99, O 2.15, Mg 2.53", "guest_moves_Å": 3.7, "film's_largest_move_Å": 2.0, "lesser_sites_passed": 1}], "film's_bonds_changed_at_the_end": {"broken": {"Al–O": 4, "Mg–O": 9}, "made": {"Al–O": 2, "Mg–O": 9}}, "lasting_change_in_the_film_eV": -1.12}}}, "doubts": ["Some of these results are doubtful; see the notes after them."], "notes_on_the_results": {"doubts": ["In the single step over the highest top in cell 2, one of the film's atoms moves 1.3 Å, and the guest only 0.3 Å. That may be what frees the guest, or a lower chain may avoid it."]}, "run_times": ["further relaxations at one charge, in r²SCAN at the searches' cutoff, in our DFT code, 2 runs (106 atoms): 700 to 764 s each on 8 vCPUs (Intel Xeon).", "a stretch of the search for hops, in r²SCAN at the searches' cutoff, in our DFT code, 4 runs (106 atoms): 1,693 to 7,371 s each on 16 vCPUs (AMD EPYC, Intel Xeon).", "single points in r²SCAN, with the search for lower states, in our DFT code, 7 runs (105 to 106 atoms): 48 to 303 s each on 8 vCPUs (AMD EPYC, AMD EPYC 9755, Intel Xeon).", "single points in r²SCAN, then r²SCAN+rVV10, then PBEsol, with the search for lower states, in our DFT code, 6 runs (106 atoms): 43 to 316 s each on 8 vCPUs (AMD EPYC, Intel Xeon).", "single points in HSE06, then DD-PBE0, with the search for lower states, in our DFT code, 6 runs (106 atoms): 14 to 26 s each on one H100.", "relaxations of the film with the guest taken out, in r²SCAN at the searches' cutoff, in our DFT code, 2 runs (105 atoms): 94 to 172 s each on 4 vCPUs (AMD EPYC 9755).", "searches for saddles and their ends with a learned potential, and not DFT, 2 runs (106 atoms): 480 to 619 s each on one shared H100.", "saddles from proposed paths, in r²SCAN at the searches' cutoff, in our DFT code (106 atoms): 1,010 s on 8 vCPUs (AMD EPYC)."]}